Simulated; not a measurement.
{"fragment": "H2", "formula": "H2", "covered_by": "N*, 12 in the cell, or 9.6 a nm²", "face": "tetragonal WSi₂(112)", "about": "Part of a network of reactions for the thermal atomic layer deposition of WSi2 on itself. The slab was cut from the crystal at rev-vdW-DF2's lattice (a = 3.226, c = 7.858 Å), and is 8.4 Å thick, with its lowest 57% of atoms held and Si outermost. In rev-vdW-DF2 it had the lowest surface energy of 19 endings of 9 low-index faces that aren't polar, each in its smallest cell, at chemical potentials midway between those of the film's equilibria with its two neighbouring solids. In rev-vdW-DF2's tests of this slab with Cl, CO and an adatom, a finer k-mesh than the energies' moved an energy of adsorption by up to 0.005 eV (0.3%), a wider cell (where the site was the same) by 0.04 eV (2.4%), and more held layers by 0.09 eV (5.5%), where the percentages are of those energies' mean size. Its outer atoms shift off their symmetric places, in patterns that lie within 0.02 eV a cell of one another. The film is taken to be this form of the crystal, though it may grow in another, or be amorphous.", "method": "Plane-wave PAW DFT in our DFT code. rev-vdW-DF2 made the structures and vibrations, from starts that learned potentials proposed, and r²SCAN+rVV10, optB88-vdW and RPBE are single points on those structures. optB88-vdW is close kin to rev-vdW-DF2, so their agreement shows little. RPBE has no dispersion, so it binds large fragments too weakly, to the slab and to each other. A star marks what is adsorbed. Energies are electronic, with no zero-point energy unless they say so. PET-MAD ran with D3 dispersion. The slab is W24Si60, with its lowest 48 atoms held, in a cell of 1.24 nm² by 25 Å, with a dipole correction. Its k-mesh is 2×2 shifted for structures and 3×3 for energies, which are extrapolated from a Gaussian smearing of 0.2 eV. Each energy had a search for lower electronic states. rev-vdW-DF2's also tested for a magnet, and the other methods have spin only where it found one. In a bond or a structure the slab's atoms are marked (s) and the layer's (l), and z is from the slab's highest atom under the layer alone. Atoms count as bonded within 1.22 times the sum of their covalent radii plus 0.1 Å, and hollows of different stacking aren't told apart. Wavenumbers are with the slab held still, so by the reduced mass the stretch of a bond to one of its atoms is too low, by up to about half where that atom is much the lighter. The layer is held still too, so the stretch of a heavy atom's bond to one of its light atoms can be several times too low. The layer's copies are spectators, and whatever the equation names is added to them. Every structure has that same count, which stay whole on the slab but are arranged anew, and its energy is taken against the layer alone, as its own search arranged it, which needn't be the lowest way. What is added can squeeze the spectators into the rest of a small cell, which can cost more than on a wide face at this coverage. Only a metal atom that is added, bare or in a complex, may bond to spectators, and not if one of its ligands is their like. Any other bond to one counts as another species, and so as another step. Whether such a layer would form, or last at a process's temperature, isn't tested here.", "the_layer_alone_in_rev-vdW-DF2": {"copies_by_their_bonds": {"N to 2 Si and 1 W": 8, "N to 3 Si": 2, "N to 3 Si and 1 W": 2}, "it_rebuilds_the_face": "It moves atoms of the slab by up to about 1.2 Å."}, "known_errors": ["Against 9 binding energies of H, O and small molecules on Ru, Rh and Ir, derived from measurements, the mean absolute error was 0.33 eV (29% of the mean size) in rev-vdW-DF2, 0.49 (43%) in r²SCAN+rVV10, 0.33 (29%) in optB88-vdW and 0.29 (25%) in RPBE. In rev-vdW-DF2, all of them were too strong. RPBE's error is mostly that of NH₃ and two alkanes, which it binds too weakly or not at all. In rev-vdW-DF2, 7 differences between them of over 0.2 eV (0.61 on average) were 25% off, and 100% had the right sign. So rev-vdW-DF2 missed our pass mark (0.2 eV and 25%, with differences under 50% off and 85% right in sign). Trends between faces are barely tested. No measured case had a halogen, a precursor or a large ligand, or was on Mo or a compound.", "That check is of clean faces. Among spectators only two values were checked, water's binding among O on Ru and CO's barrier to burning among O on Rh (with 0.44 of a layer, against the measured 0.5), and the mean absolute error was 0.18 eV (20% of the mean size) in rev-vdW-DF2, 0.33 (37%) in r²SCAN+rVV10, 0.18 (21%) in optB88-vdW and 0.27 (30%) in RPBE. These are too few for a pass.", "A lower arrangement may exist. A fragment that is no step's reactant has seldom had such a start.", "Of 161 random states and tops on covered faces, a search twice as long from another seed found one lower by over 0.1 eV for 29 (18%), by 1.12 eV at most, and only a higher one for 25. It found one for 1 of the 2 that had none.", "In 14 random cases with no spin in the narrower cells, VASP's r²SCAN+rVV10 gave the saddles' heights over their two ends within 0.008 eV of this program's on average (1.0% of their mean size), and 0.04 eV at worst."], "search": "The learned potential PET-MAD relaxed 112 starts, and then 64 changes to the lowest. The starts brought the free molecule down onto the layer or into a hole in it, or took its poses from the clean face, so a lower form may lie behind a barrier. Some were set aside, as one of the slab's atoms left its site (4 starts); two spectators came within bonding distance (1 start); it bonded to a spectator (1 start). Another learned potential relaxed the lowest again. DFT relaxed 4 of the proposed structures.", "reaction": "H2(g) → H2*", "its_energy_eV": {"covered": {"rev-vdW-DF2": -0.1, "r²SCAN+rVV10": -0.1, "optB88-vdW": -0.12, "RPBE": 0.04, "range": "0.16 eV, of values near zero (0.02 eV without RPBE)", "signs": "differ, but only by RPBE's"}, "clean": {"rev-vdW-DF2": -0.06, "r²SCAN+rVV10": -0.06, "optB88-vdW": -0.08, "RPBE": 0.02}}, "rise_from_the_clean_face_eV": {"rev-vdW-DF2": -0.04, "r²SCAN+rVV10": -0.04, "optB88-vdW": -0.04, "RPBE": 0.02, "range": "0.06 eV, of values near zero (0.00 eV without RPBE)", "signs": "too near zero to tell"}, "in_rev-vdW-DF2": {"bonded": "it lies clear of the slab", "bonded_on_the_clean_face": "no bond to the slab", "bonds_to_the_slab_Å": "none, and the nearest contact is 3.40 Å", "own_bonds_Å": {"H1–H2": 0.75}, "bader_charge_e": -0.01, "bader_charges_e": {"H1": 0.01, "H2": -0.02}, "work_function_eV": {"the_layer_alone": 5.03, "with_it": 5.03}, "wavenumbers_cm-1": "119 145 177 229 278 4243", "to_the_nearest_spectators_Å": ["H1–N(l) 2.69", "H2–N(l) 3.27", "H2–N(l) 3.36"], "structure_Å": "H1 0.00 0.00 1.67; H2 -0.54 -0.40 2.01; N(l) 1.79 0.84 -0.15; N(l) -1.04 -2.72 -0.23; N(l) -3.16 -0.67 -0.09"}, "notes_on_the_results": {"doubts": ["H2*, with the layer, moves an atom of the slab by about 1.69 Å, so it doesn't simply lie on the face as that was cut."]}, "run_times": ["a search for a fragment's layers with the learned potential PET-MAD (102 atoms): 2,433 s on 16 vCPUs (AMD EPYC).", "anneals by molecular dynamics, and relaxations with a learned potential, and not DFT (96 atoms): 115 s on one shared H100.", "relaxations with a learned potential, and not DFT, 2 runs (96 to 98 atoms): 2 s each on one shared H100.", "rev-vdW-DF2 relaxation of a slab in our DFT code, 8 runs (96 to 98 atoms): 38 to 760 s each on 16 vCPUs (AMD EPYC, Intel Xeon).", "rev-vdW-DF2 single point on a slab in our DFT code, with a search for lower electronic states, 6 runs (96 to 98 atoms): 17 to 237 s each on 16 vCPUs (AMD EPYC).", "a search for a fragment's poses with the learned potential PET-MAD (86 atoms): 230 s on 16 vCPUs (AMD EPYC).", "a search for a fragment's poses among spectators with the learned potential PET-MAD (98 atoms): 574 s on 16 vCPUs (AMD EPYC).", "r²SCAN+rVV10 single point on a slab in our DFT code, with a search for lower electronic states, 3 runs (96 to 98 atoms): 102 to 156 s each on 16 vCPUs (AMD EPYC).", "optB88-vdW single point on a slab in our DFT code, with a search for lower electronic states, 3 runs (96 to 98 atoms): 35 to 49 s each on 16 vCPUs (AMD EPYC).", "RPBE single point on a slab in our DFT code, with a search for lower electronic states, 3 runs (96 to 98 atoms): 33 to 99 s each on 16 vCPUs (AMD EPYC, Intel Xeon).", "rev-vdW-DF2 force constants of an adsorbate by finite differences in our DFT code (98 atoms): 159 s on 16 vCPUs (AMD EPYC)."]}